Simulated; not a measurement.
{"formula": "Sr2O(CN2)", "space_group": "R-3m", "property": "point defect", "of": {"defect": "Y on Sr's site"}, "method": {"name": "HSE06 supercell at one k-point, with the atoms held where r²SCAN left them after a search in PBEsol, and corrected for its size", "program": "VASP 6.6.1, with our DFT code for the band gap and the permittivities, and pydefect 0.10.1 for the correction"}, "notes": ["Charges from +1 to −1 were calculated, in a supercell of 48 atoms whose images lie 9.9 Å apart. There, at one mean-value k-point, away from Γ, VASP relaxed eleven defect structures with PBEsol, and then, with r²SCAN, the best at each charge that the defect held. A relaxation stops, often at its first step in the second functional, once it is predicted to gain under 4 meV more in the first or 8 meV in the second, and that gain is counted. One that runs out of steps may have up to 50 meV left. The size correction (after Kumagai and Oba) uses a static permittivity of 10.6 to 11.8 by axis.", "This Y has its usual valence at a charge of +1, so at −1 the last electrons may be trapped on the host's atoms beside it. Only the nearest neighbours are listed, so longer bonds may be left out.", "The remaining notes are on the crystal's structure and ground state.", "The gap in r²SCAN is typically 20 to 30% too narrow, by our tests."], "caution": "Some of these results are doubtful; see the notes after them.", "structure": {"cell": {"a": 3.806, "c": 24.217}, "sites": [["Sr", "6c", 0, 0, 0.2268], ["C", "3a", 0, 0, 0], ["O", "3b", 0, 0, 0.5], ["N", "6c", 0, 0, 0.0507]], "relaxed_in": "r²SCAN", "starting_structure": "a calculated one, made by putting other elements into a structure from the Materials Project or the Crystallography Open Database and relaxing it with the learned potential PET-OMat"}, "values": {"host_band_gap_eV": 4.91, "stable_charges": null, "transition_levels": [{"charges": "+1/-1", "above_valence_band_eV": null, "below_conduction_band_eV": null}]}, "ground_state": {"method": "r²SCAN", "program": "our DFT code", "energy_above_hull_meV_per_atom": 27, "magnetic_order": "none"}, "notes_on_the_results": {"notes": ["VASP then ran HSE06 on two of the defect's structures and on the perfect cell, with the atoms held. Those are the states that were stable in r²SCAN or might become so, and the hybrid hasn't tested any other charge. The valence-band top is the perfect cell's highest level, moved by r²SCAN's step from its k-point to the true top, and the gap of 4.9 eV is HSE06's by our DFT code.", "As the Fermi level rises through the gap, the defect's charge seems to go from +1 to −1. (+1/−1) isn't settled: at a charge of 0, the search for a trapped electron found only one that has at most a quarter of its orbital on any one atom, and whose depth this method can't give. Such a carrier can still be a small polaron that one atom shares with its neighbours. By r²SCAN or r²SCAN+rVV10, with the self-interaction taken out, most that we examined had over two thirds of their orbital on seven atoms. Whatever that state's energy, the charges +1 and −1 cross 4.71 eV above the valence-band top and 0.20 eV below the conduction-band bottom, so the donor level is at least that deep. The charge of −1 may not be stable at all, since the state at a charge of 0 may lie lower.", "Counting from the valence-band top, the study from r²SCAN's energies, in the same gap, has (+1/−1) unsettled at 4.61 eV.", "At a charge of +1, it has 3 O at 2.31 Å and 3 N at 2.43 Å, where Sr had 3 N at 2.58 Å and 3 O at 2.64 Å. At a charge of −1, it has 3 N at 2.24 to 2.44 Å, 1 C at 2.45 Å and 2 O at 2.50 Å, where Sr had 3 N at 2.58 Å and 3 O at 2.64 Å (of which 1 O is now 3.31 Å away), and lies 0.5 Å off the site.", "HSE06 often makes so wide a gap too narrow, by a few tenths of an eV or, in the widest, by over 2 eV, so levels may lie further from one edge or both than is given, and one just inside the true gap may be missed."], "on_the_method": {"known_error": "Twenty donors' levels were 0.13 eV from measured ones on average, but the eight deeper than 0.1 eV were 0.3 off and the worst 1.2."}}, "run_times": {"this_property": ["Our DFT code, r²SCAN single point (6 atoms, 100 k-points): 4 s on 4 vCPUs (AMD EPYC).", "Our DFT code, HSE06 single point with band energies (6 atoms, 50 k-points, bands at 2 k-points): 16 s on 16 vCPUs (AMD EPYC).", "Our DFT code, r²SCAN single point with band energies (6 atoms, 256 k-points, bands at 4 k-points): 6 s on 4 vCPUs (AMD EPYC).", "Our DFT code, r²SCAN DFPT Γ-point phonons, permittivity and Born charges with their ground state (6 atoms, 100 k-points, further k-points of its own for the field's response): 22 s on 4 vCPUs (AMD EPYC).", "pydefect, finite-size charge corrections, 20 runs: 2 to 4 s each on 4 vCPUs, summing to 48 s.", "Its runs, timed or not, include those on the perfect crystal, and the semilocal search for the defect's structures."]}}